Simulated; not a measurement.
{"formula": "La4Ni", "space_group": "I4/m", "property": "optical response and colour of a metal", "method": {"name": "r²SCAN", "program": "dft", "known_error": "In our tests on 21 metals, its reflectance near 633 nm missed the measured one by 4 percentage points in the median, but by 19 to 28 in copper, TiN and AuAl₂, and in an earlier test by 38 in VN."}, "notes": ["The spectrum is that of independent particles, without local fields or spin–orbit coupling. The free electrons' damping isn't calculated, but taken as 0.1 eV. The transitions between bands are smeared by 0.1 eV, and their lifetimes, which would smooth peaks and dips, are left out.", "A reflectance is a flat surface's at normal incidence, and the colour is that of its mirror reflection in daylight. They and ε are means over polarisations. The film is free-standing and has that mean ε, and the sunlight is AM1.5G. The sphere is far smaller than the wavelength, and a value for a range is a mean over photon energy.", "These are the figures of the magnetic order that is given, and can change much with that order. The plasma energy and colour can be far off if the moments are false. r²SCAN misplaces the f levels of La, so the transitions from or to them are unreliable.", "The lowest plasmon is taken as the first energy at which ε₁ rises through zero with an ε₂ under 2, or under 5 if that zero is sharp. The strongest peak of energy loss can lie far higher. Over 8 eV ε₁ often grazes zero, so the plasmon can be many eV wide, and another zero could have counted. Its energy hasn't been tested against measurement."], "caution": "The crystal's structure or ground state is in some doubt; see the notes after the results.", "values": {"unscreened_plasma_energy_of_free_electrons_eV": 2.73, "least_unscreened_plasma_energy_over_polarisations_eV": 2.68, "polarisation_of_plasmon_and_onset": "none, as they are those of the mean ε", "lowest_plasmon_eV": 9.85, "interband_onset_eV": null, "reflectance_percent": {"450 nm": 62, "550 nm": 64, "633 nm": 63, "650 nm": 64}, "permittivity_at_633_nm": {"ε1": -7.7, "ε2": 25}, "interband_ε2": {"0.5 eV": 79, "0.75 eV": 60, "1 eV": 44, "1.25 eV": 39, "1.5 eV": 34, "2 eV": 24, "3 eV": 11, "5 eV": 4.0}, "plasmonic_quality_−ε1/ε2_at_633_nm": 0.31, "colour_CIELAB": {"L*": 84, "a*": -1, "b*": 1, "C*": 2}, "sunlight_absorbed_by_an_opaque_piece_percent": 36, "daylight_through_a_10_nm_film_percent": 20, "width_of_hyperbolic_range_eV": 0.0, "absorption_of_a_small_sphere_in_water_um2_per_um3": {"400 to 700 nm": 15, "700 to 1350 nm": 4.0}, "mean_interband_ε2_from_800_to_2500_nm": 49}, "structure": {"cell": {"a": 9.289, "c": 3.693}, "sites": [["La", "8h", 0.2496, 0.4302, 0], ["Ni", "2a", 0, 0, 0]], "relaxed_in": "r²SCAN", "starting_structure": "a calculated one from the Alexandria database"}, "ground_state": {"method": "r²SCAN", "program": "dft", "energy_above_hull_meV_per_atom": 51, "magnetic_order": "antiferromagnetic"}, "notes_on_the_results": {"notes": ["The free electrons' plasma energy is 2.73 eV (2.7 across c and 2.8 along c). The mean ε₁ first rises through zero at 0.36 eV, but with an ε₂ of 103 that is too damped to count as a plasmon. The lowest zero that is sharp, or has little loss, is the plasmon at 9.85 eV.", "The mean ε₂ of the transitions between bands is already over 1 at 0.3 eV, the lowest energy that is looked at, so no onset is given. A clear window, in which it stays under 1 just above the plasmon, is looked for only where the plasmon lies under 5 eV.", "The absorption of a small sphere of it in water has no strong, clear peak between 0.5 and 5 eV, but rises to 134 μm² per μm³ by 5 eV. The sphere's plasmon needs ε₁ near −3.5 and a small ε₂.", "From 0.76 eV to 1.36 eV, ε₁ is negative for one polarisation and positive for another, and that is the widest of several such stretches. But to count as hyperbolic it has to be larger in size than ε₂ in both, and no such range is 0.05 eV wide. Within that stretch it comes nearest at 1.26 eV, where ε is −4.3 + 38i across c and 4.8 + 40i along c.", "The remaining notes are on the crystal's structure and ground state.", "DFT often gives a metal weak moments that the real one lacks, so this one's may not be real."]}, "run_times": {"this_property": ["r²SCAN single point with independent-particle optics (5 atoms, 648 k-points, 129 bands, k·p interpolation between the k-points, spin-polarised): 96 s on 16 vCPUs (Intel Xeon)."]}}